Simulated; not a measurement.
{"step": "Ir(MeCp)(chd)* → Ir(MeCp)* + chd*", "abbreviations": {"MeCp": "methylcyclopentadienyl, C6H7", "chd": "1,3-cyclohexadiene, C6H8"}, "face": "Ir(211)", "about": "Part of a network of reactions for the thermal atomic layer deposition of Ir on itself. The slab was cut from the crystal at rev-vdW-DF2's lattice (a = 3.859 Å), and is 8.5 Å thick, with its lowest 50% of atoms held. It has (111) terraces three atoms wide, between (100) steps. In rev-vdW-DF2's tests of this slab with Cl, CO and an adatom, a finer k-mesh than the energies' moved an energy of adsorption by up to 0.008 eV (0.4%), a wider cell (where the site was the same) by 0.009 eV (0.5%), and more held layers by 0.02 eV (1.2%), where the percentages are of those energies' mean size.", "method": "Plane-wave PAW DFT in our DFT code. rev-vdW-DF2 made the structures and vibrations, from starts that learned potentials proposed, and r²SCAN+rVV10, optB88-vdW and RPBE are single points on those structures. optB88-vdW is close kin to rev-vdW-DF2, so their agreement shows little, and RPBE has no dispersion, so it binds large fragments too weakly. A star marks what is adsorbed. Each fragment is alone in its cell on a clean face, where a film that grows is crowded and rough. Energies are electronic, with no zero-point energy unless they say so. The slab is Ir120, with its lowest 60 atoms held, in a cell of 1.82 nm² by 27.5 Å, with a dipole correction. Its k-mesh is 2×2 shifted for structures and 2×2 shifted for energies, which are extrapolated from a Gaussian smearing of 0.2 eV. Each energy had a search for lower electronic states. rev-vdW-DF2's also tested for a magnet, and the other methods have spin only where it found one. Wavenumbers are with the slab held still, so by the reduced mass the stretch of a bond to one of its atoms is too low, by up to about half where that atom is much the lighter. Reactants and products are each at their lowest found, and apart, from runs that aren't among those timed here. For a metal complex that any cycle doses, a whole silane, H2, O2, O3 and N2O, that is only among the forms in which it lands from the gas. Free molecules and solids were relaxed in rev-vdW-DF2 too, in cells and meshes of their own, and each method has one cutoff for them and the slab. Atoms count as bonded within 1.22 times the sum of their covalent radii plus 0.1 Å, and hollows of different stacking aren't told apart.", "search": "The learned potential PET-MAD began 64 scans, and refined the lowest. Another learned potential climbed from 32 copies of the lowest tops. DFT tried 2 of the lowest paths, and a lower one may exist. Moves between sites and conformers are taken to be faster than the step. One calculator jumped between all these structures, which is the likely cause of any warning on its trajectory's energy.", "known_errors": ["Against 15 barriers of small molecules on Ru, Rh, Ir and NiAl, derived from measurements (three are those of functionals that match molecular beams, one of them RPBE), the mean absolute error was 0.41 eV (46% of the mean size) in rev-vdW-DF2, 0.50 (55%) in r²SCAN+rVV10, 0.35 (39%) in optB88-vdW and 0.16 (18%) in RPBE. On average rev-vdW-DF2 put the 7 from the gas 0.56 eV (77%) too low, the 5 splittings on the surface 0.29 eV (31%) too low and the 3 recombinations 0.28 eV (22%) too high. In rev-vdW-DF2, 29 differences between them of over 0.2 eV (0.87 on average) were 58% off, and 86% had the right sign. So rev-vdW-DF2 missed our pass mark (0.2 eV and 25%, with differences under 50% off and 85% right in sign). RPBE met it. Trends between faces are barely tested. No measured case had a halogen, a precursor or a large ligand, or was on Mo or a silicide.", "In all 26 whole reactions that were checked against tabulated enthalpies (of metal halides, carbonyls and RuO₄), all four methods put the way from the gaseous precursor to the film too far uphill, by a mean 1.6 to 1.9 eV a molecule (47% to 57% of the mean size). Their spread doesn't show this error, and how it's shared among the steps is unknown.", "A random 162 steps were searched again on PET-MAD alone, about three times as hard and from another seed. In rev-vdW-DF2 its top was over 0.1 eV lower (about 14% of a typical barrier) in 24, and that much higher in 11. Only 10 of the lower ones were converged saddles that lead to the products, and those were at most 0.5 eV lower.", "As a test of the program alone, VASP made r²SCAN+rVV10 single points on the same structures for 1099 steps of smaller fragments without spin. Its barriers differed from our DFT code's by a mean 0.004 eV (0.6% of their mean size), and by at most 0.03."], "top_above_the_reactants_eV": {"rev-vdW-DF2": 0.53, "r²SCAN+rVV10": 0.49, "optB88-vdW": 0.53, "RPBE": 0.52, "range": "0.04 eV, 8% of their mean size (0.04 eV without RPBE)"}, "top_above_the_free_molecule_eV": {"rev-vdW-DF2": -4.37, "r²SCAN+rVV10": -5.09, "optB88-vdW": -4.24, "RPBE": -1.43, "range": "3.66 eV, 97% of their mean size (0.85 eV without RPBE)", "signs": "agree"}, "reaction_energy_eV": {"rev-vdW-DF2": -1.46, "r²SCAN+rVV10": -1.6, "optB88-vdW": -1.51, "RPBE": -1.96, "range": "0.50 eV, 31% of their mean size (0.14 eV without RPBE)", "signs": "agree"}, "rates": {"about": "By transition-state theory, at kT/h over the highest in free energy of the top and the two sides, with no tunnelling, diffusion or count of equivalent paths. Where two fragments meet, a constant is per site, and is to be multiplied by both coverages. The adsorbate's atoms vibrate harmonically on a rigid slab, with imaginary modes and those under 50 cm⁻¹ raised to that, which understates the entropy of what is loosely bound.", "°C": [200, 300, 400], "forward": {"rev-vdW-DF2_zero_point_change_to_the_top_eV": -0.02, "rev-vdW-DF2_prefactor_over_the_top_at_300_°C_per_s": "4.8e+12", "log10_rate_constant_per_s": {"rev-vdW-DF2": [7.2, 8.2, 8.9], "r²SCAN+rVV10": [7.6, 8.6, 9.2], "optB88-vdW": [7.2, 8.2, 8.9], "RPBE": [7.3, 8.3, 9.0], "range": [0.4, 0.4, 0.3], "range_without_RPBE": [0.4, 0.4, 0.3]}}, "backward": {"rev-vdW-DF2_zero_point_change_to_the_top_eV": -0.11, "rev-vdW-DF2_prefactor_over_the_top_at_300_°C_per_s": "2.1e+11", "log10_rate_constant_per_s": {"rev-vdW-DF2": [-8.7, -5.2, -2.7], "r²SCAN+rVV10": [-9.8, -6.1, -3.5], "optB88-vdW": [-9.3, -5.7, -3.1], "RPBE": [-13.9, -9.5, -6.4], "range": [5.2, 4.3, 3.7], "range_without_RPBE": [1.1, 0.9, 0.8]}}, "from_the_gas": {"about": "Of an ideal gas that is trapped at every collision, and then either leaves or takes this step, on 15 sites a nm².", "collisions_per_site_and_s_at_10_Pa": [4300.0, 3900.0, 3600.0], "log10_chance_per_collision": {"rev-vdW-DF2": [0.0, 0.0, 0.0], "r²SCAN+rVV10": [0.0, 0.0, 0.0], "optB88-vdW": [0.0, 0.0, 0.0], "RPBE": [0.0, 0.0, 0.0], "range": [0.0, 0.0, 0.0], "range_without_RPBE": [0.0, 0.0, 0.0]}}}, "in_rev-vdW-DF2": {"apart": {"Ir(MeCp)(chd)*": "Ir to 5 Ir; C to 1 Ir (×7)", "Ir(MeCp)*": "Ir to 5 Ir", "chd*": "C to 1 Ir (×4)"}, "along_the_path": {"before": {"eV_against_the_top_on_the_structures_mesh": -0.31, "parting_Ir1–C21_Å": 2.6, "bonded": "Ir to 5 Ir; C to 1 Ir (×8)"}, "top": {"eV_against_the_top_on_the_structures_mesh": 0.0, "parting_Ir1–C21_Å": 2.98, "bonded": "Ir to 5 Ir; C to 1 Ir (×7)"}, "after": {"eV_against_the_top_on_the_structures_mesh": -0.39, "parting_Ir1–C21_Å": 3.74, "bonded": "Ir to 5 Ir; C to 1 Ir (×8)"}}, "at_the_top": {"bonds_to_the_slab_Å": {"Ir1–Ir(s)": [2.57, 2.58, 2.58, 2.84, 2.85], "C6–Ir(s)": [2.24], "C9–Ir(s)": [2.2], "C11–Ir(s)": [2.18], "C13–Ir(s)": [2.18], "C15–Ir(s)": [2.23], "C19–Ir(s)": [2.14], "C27–Ir(s)": [2.18]}, "own_bonds_Å": {"C2–C6": 1.5, "Ir1–C7": 2.24, "C6–C7": 1.53, "C7–C9": 1.52, "C9–C11": 1.44, "C6–C13": 1.45, "C11–C13": 1.48, "C15–C17": 1.45, "C17–C19": 1.46, "C19–C21": 1.53, "C21–C24": 1.53, "C15–C27": 1.43, "C24–C27": 1.51}, "bader_charge_e": -0.26, "bader_charges_e": {"Ir1": 0.07, "C2": 0.03, "C6": -0.06, "C7": -0.14, "C9": -0.09, "C11": -0.1, "C13": -0.1, "C15": -0.09, "C17": -0.09, "C19": -0.1, "C21": 0.03, "C24": 0.06, "C27": -0.08}, "work_function_eV": {"clean": 5.53, "with_it": 4.34}, "d_band_centre_of_the_bonded_atoms_when_clean_eV": -2.05, "largest_move_of_a_slab_atom_Å": 0.23, "wavenumbers_cm-1": "75i 80 89 92 103 118 141 161 181 182 201 204 256 281 302 355 357 391 401 429 500 516 535 548 570 611 711 730 734 781 798 800 819 832 856 867 876 899 907 936 941 944 972 974 997 1002 1030 1057 1094 1101 1125 1136 1172 1179 1196 1239 1277 1292 1303 1311 1341 1351 1361 1361 1390 1407 1409 1422 1431 2571 2767 2884 2889 2925 2948 2950 2990 3009 3014 3024 3034 3067 3075 3086", "structure_Å": "Ir1 0.00 0.00 0.79; C2 1.80 2.89 2.58; H3 0.87 3.09 2.02; H4 1.51 2.63 3.62; H5 2.39 3.82 2.60; C6 2.58 1.74 1.98; C7 1.90 0.37 1.93; H8 1.35 0.23 2.89; C9 3.07 -0.60 1.91; H10 2.92 -1.63 2.23; C11 4.30 0.12 2.18; H12 5.17 -0.30 2.69; C13 4.00 1.56 2.19; H14 4.63 2.28 2.71; C15 -3.51 -1.91 1.87; H16 -4.22 -2.74 1.79; C17 -4.05 -0.57 1.80; H18 -5.13 -0.43 1.85; C19 -3.19 0.57 2.15; H20 -3.76 1.45 2.46; C21 -1.95 0.33 3.02; H22 -1.06 0.80 2.51; H23 -2.03 0.92 3.95; C24 -1.64 -1.14 3.36; H25 -0.56 -1.28 3.52; H26 -2.13 -1.39 4.32; C27 -2.18 -2.14 2.36; H28 -1.94 -3.18 2.61; Ir(s) 0.14 -1.41 -1.36; Ir(s) -0.44 1.34 -1.37; Ir(s) 1.98 0.40 -0.80; Ir(s) -2.04 -1.88 0.19; Ir(s) -2.62 0.88 0.11; Ir(s) 3.73 2.17 0.11; Ir(s) 4.30 -0.53 0.09"}}, "notes": ["Whatever has over nine atoms other than H is in a wider cell than the rest. Each energy is taken against its own cell's clean slab."], "doubts": ["Some of these results are doubtful; see the notes after them."], "notes_on_the_results": {"doubts": ["Ir(MeCp)(chd)* has a ring that lies on the slab, and holds its Ir by only one carbon, so it's well on the way to splitting."]}, "run_times": ["a search for a fragment's poses with the learned potential PET-MAD (148 atoms): 3,500 s on 16 vCPUs (Intel Xeon).", "a search for a step's saddles with the learned potential PET-MAD (148 atoms): 8,298 s on 16 vCPUs (Intel Xeon).", "rev-vdW-DF2 search for a saddle and its ends in our DFT code, with the learned potential PET-MAD choosing the steps, 2 runs (148 atoms): 980 to 18,489 s each on 16 vCPUs (AMD EPYC).", "rev-vdW-DF2 relaxation of a slab in our DFT code (120 atoms): 117 s on 16 vCPUs (AMD EPYC).", "rev-vdW-DF2 single point on a slab in our DFT code, with a search for lower electronic states, 3 runs (120 to 148 atoms): 104 to 707 s each on 16 vCPUs (AMD EPYC).", "r²SCAN+rVV10 single point on a slab in our DFT code, with a search for lower electronic states, 2 runs (120 to 148 atoms): 311 to 586 s each on 16 vCPUs (AMD EPYC, Intel Xeon).", "optB88-vdW single point on a slab in our DFT code, with a search for lower electronic states, 2 runs (120 to 148 atoms): 120 to 367 s each on 16 vCPUs (AMD EPYC, Intel Xeon).", "RPBE single point on a slab in our DFT code, with a search for lower electronic states, 2 runs (120 to 148 atoms): 76 to 79 s each on 16 vCPUs (AMD EPYC).", "searches for saddles and their ends with a learned potential, and not DFT (148 atoms): 40 s on one shared H100.", "rev-vdW-DF2 force constants of an adsorbate by finite differences in our DFT code, 5 runs (148 atoms): 1,552 to 2,606 s each on 16 vCPUs (AMD EPYC, Intel Xeon)."]}